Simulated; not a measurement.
{"formula": "Ni3Ir2", "space_group": "R-3m", "property": "magnetic moments under pressure", "method": {"name": "r²SCAN, from cells of slightly less and more volume with the shape and atoms relaxed, at 0 K", "program": "dft", "known_error": "In our tests of r²SCAN on three strongly magnetic metals, the net moment's fall with pressure was within 12% of the measured one in two of them, but three times too small in YFe₂, and in 29 crystals whose d ln m/d ln V was 1 or more, another meta-GGA found no magnetic order in half, and typically differed by a factor of two in the rest."}, "notes": ["The values leave out spin–orbit coupling.", "The remaining notes are on the crystal's structure and ground state.", "r²SCAN can give a metal moments that are too large, or that the real one lacks, and can choose the wrong order."], "structure": {"cell": {"a": 2.631, "c": 31.076}, "sites": [["Ni", "3a", 0, 0, 0], ["Ni", "6c", 0, 0, 0.1979], ["Ir", "6c", 0, 0, 0.4011]], "relaxed_in": "r²SCAN", "starting_structure": "a calculated one from the Alexandria database"}, "values": {"log_moment_slope_with_log_volume": 1.64, "hydrostatic_bulk_modulus_GPa": 260}, "ground_state": {"method": "r²SCAN", "program": "dft", "energy_above_hull_meV_per_atom": 58, "magnetic_order": "ferromagnetic"}, "notes_on_the_results": {"notes": ["With 2% less and more volume (steps of 0.02 in ln V), and the shape and atoms relaxed, in the same magnetic order, the pressure changes by +5.41 and −4.98 GPa, which is a bulk modulus of 260 GPa. Each 1% of volume changes a by 0.31% and c by 0.39%.", "The integral of the spin density's size, which is 0.83 μB per atom, changes by −3.84% when squeezed and by +2.71% when stretched, so d ln m/d ln V is 1.64. The net moment changes by −0.129 and +0.086 μB per formula unit."]}, "run_times": {"this_property": ["r²SCAN relaxation in a fixed cell, 5 runs (5 atoms, 1,600 k-points, spin-polarised): from 12 s (1 step) to 20 s (3 steps) on 16 vCPUs (AMD EPYC), summing to 81 s."]}}